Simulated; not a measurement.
{"formula": "Ba2BiZnO5", "space_group": "Cmc2_1", "property": "relaxed structure and formation energy", "method": {"name": "r²SCAN", "program": "dft", "known_error": "On oxides and halides in our tests, it missed measured formation enthalpies by 0.07 eV per atom and volumes by 1% on average. Its competing phases and elements may have used any of our builds. Put on one zero, their energies agreed within 0.13 meV per atom in nine of ten, but about one magnetic run in fifty ended in another state."}, "notes": ["The values with spin–orbit coupling rest on a further run, with no atom moved. All the others leave it out. In our tests on four compounds of Pb, formation energies lay 0.12 eV per atom below measured enthalpies on average without the coupling, and 0.03 below with it.", "The hull is built from a list of measured and predicted phases of these elements, in the same method. Most of those were relaxed by a learned potential and then loosely by DFT, which in a few left the potential's cell as it was.", "Without spin–orbit coupling, which lowers free atoms of Tl, Pb, Bi and Po, the cohesive energy is too high.", "The states at the Fermi level are averaged over about 0.1 eV.", "A label such as Ba1 counts that element's sites, in the structure's order.", "The formation energy is relative to bcc Ba, rhombohedral Bi, hcp Zn and O₂ molecules.", "Our list of phases has no other structure of this formula, so none was compared."], "caution": "Some of these results are doubtful; see the notes after them.", "values": {"formation_energy_eV_per_atom": -2.013, "energy_above_hull_meV_per_atom": 101, "cohesive_energy_eV_per_atom": 4.46, "band_gap_eV": 0.0, "states_at_fermi_level_per_eV_per_atom": 0.16, "unenhanced_sommerfeld_coefficient_mJ_per_K2_per_mol_of_atoms": 0.37, "density_g_per_cm3": 6.98, "volume_Å3_per_atom": 16.62, "magnetic_order": "none", "formation_energy_with_spin_orbit_eV_per_atom": -1.961, "band_gap_with_spin_orbit_eV": 0.0, "states_at_fermi_level_with_spin_orbit_per_eV_per_atom": 0.16, "dimensions_of_bonding": 3, "is_polar": true, "nearest_neighbours_Å": {"Zn–O": 1.91, "Bi–O": 2.14, "Ba–O": 2.62}, "neighbours": {"Ba1": "8 O at 2.64 to 3.21 Å", "Ba2": "8 O (7 at 2.62 to 2.95 and 1 at 3.40 Å) [1 more O at 3.59 Å]", "Bi": "6 O at 2.14 to 2.36 Å [BiO₆ octahedron, uneven bonds, angles 77 to 103°]", "Zn": "4 O (1 at 1.91, 2 at 1.99 and 1 at 2.20 Å) [ZnO₄, with angles of 94, 97, 115 and 128°]", "O1": "2 Zn at 1.99 Å (128° apart), 1 Bi at 2.36 Å and 2 Ba at 2.92 and 3.40 Å", "O2": "2 Bi at 2.29 Å (103° apart) and 3 Ba (1 at 2.83 and 2 at 2.87 Å)", "O3": "1 Zn at 2.20 Å, 2 Bi at 2.30 Å and 3 Ba (1 at 2.95 and 2 at 3.21 Å)", "O4": "1 Bi at 2.14 Å and 4 Ba (2 at 2.76 and 2 at 2.80 Å)", "O5": "1 Zn at 1.91 Å and 4 Ba (2 at 2.62 and 2 at 2.64 Å)"}, "shortest_distances_of_other_pairs_Å": {"Bi–Zn": 3.16, "Ba–Bi": 3.48, "Ba–Zn": 3.49, "Ba–Ba": 3.57, "Bi–Bi": 3.57, "Zn–Zn": 3.57}, "lowest_mixture_of_other_formulas": [{"formula": "Ba3Bi2O7", "space_group": "P2_1/m", "share_of_atoms": 0.667, "formation_energy_eV_per_atom": -2.144, "structure_is_by_analogy": true}, {"formula": "BaZnO2", "space_group": "P3_121", "share_of_atoms": 0.222, "formation_energy_eV_per_atom": -2.263, "structure_is_from": "the Materials Project"}, {"formula": "ZnO", "space_group": "P6_3mc", "share_of_atoms": 0.111, "formation_energy_eV_per_atom": -1.636, "structure_is_from": "the Materials Project"}], "energy_above_that_mixture_meV_per_atom": 101}, "structure": {"cell": {"a": 3.572, "b": 15.102, "c": 11.089}, "sites": [["Ba", "4a", 0, 0.1012, 0], ["Ba", "4a", 0, 0.1277, 0.3695], ["Bi", "4a", 0, 0.209, 0.6633], ["Zn", "4a", 0, 0.4546, 0.2371], ["O", "4a", 0, 0.0528, 0.6589], ["O", "4a", 0, 0.2865, 0.0349], ["O", "4a", 0, 0.3138, 0.2896], ["O", "4a", 0, 0.35, 0.6823], ["O", "4a", 0, 0.4976, 0.8962]], "relaxed_in": "r²SCAN", "before_relaxation": {"source": "a calculated one from the Alexandria database", "space_group": "Cmc2_1", "cell": {"a": 3.624, "b": 15.029, "c": 11.667}, "sites": [["Ba", "4a", 0, 0.0927, 0], ["Ba", "4a", 0, 0.1333, 0.3483], ["Bi", "4a", 0, 0.2075, 0.6403], ["Zn", "4a", 0, 0.4504, 0.2363], ["O", "4a", 0, 0.0509, 0.6545], ["O", "4a", 0, 0.2841, 0.015], ["O", "4a", 0, 0.3112, 0.2627], ["O", "4a", 0, 0.3507, 0.6686], ["O", "4a", 0, 0.4956, 0.8867]]}}, "notes_on_the_results": {"notes": ["DFT reaches this structure both by itself and after a learned potential has taken the relaxation's first steps. No distortion of lower symmetry was looked for, except any that an order of spins or orbitals brings, so the crystal may be unstable against one.", "Through its 8 O, Ba1 shares faces with 3 Ba, edges with 3 Ba, 3 Bi and 2 Zn, and corners with 4 Ba, 3 Bi and 2 Zn. Through its 8 O, Ba2 shares faces with 3 Ba and 1 Bi, edges with 3 Ba and 2 Bi, and corners with 4 Ba, 2 Bi and 5 Zn. Through its 6 O, Bi shares a face with 1 Ba, edges with 5 Ba, 2 Bi and 2 Zn, and corners with 5 Ba. Through its 4 O, Zn shares edges with 2 Ba and 2 Bi, and corners with 7 Ba and 2 Zn (Zn–O–Zn 128°).", "No lower state came from starting with parallel spins.", "Its electrons could fill whole bands, but these overlap the next by at least 1.14 eV.", "By the formula's charges, its Bi has a partly filled s shell, so in the real crystal those ions may split into two valences and open a gap. In our tests BaBiO₃, SrBiO₃ and BiO₂ were metals with one Bi site, but had gaps in lower forms with two."]}, "run_times": {"relaxation_and_ground_state": ["The learned potential PET-MAD, first guess at the structure, which DFT may not use (18 atoms): 13 s on 4 vCPUs (AMD EPYC).", "r²SCAN single point, 5 runs (18 atoms): from 13 s (80 k-points, light settings) to 39 s (40 k-points, spin-polarised) on 4 vCPUs (AMD EPYC), summing to 2.5 min.", "r²SCAN single point (18 atoms, 432 k-points): 24 s on 16 vCPUs (AMD EPYC).", "r²SCAN relaxation, 2 runs (18 atoms, 7 steps): 19 s (81 k-points) and 28 s (144 k-points) on 16 vCPUs (AMD EPYC).", "r²SCAN single point with band energies (18 atoms, 180 k-points, bands at 150 k-points): 33 s on 16 vCPUs (AMD EPYC).", "r²SCAN single point with density of states (18 atoms, 80 k-points, 640-point k-mesh for the density of states): 34 s on 16 vCPUs (AMD EPYC).", "r²SCAN+SOC single point with density of states (18 atoms, 80 k-points, 640-point k-mesh for the density of states): 87 s on 16 vCPUs (AMD EPYC).", "Together these used 71 vCPU-minutes."]}}